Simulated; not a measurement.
{"formula": "Rb3SrNp2O9", "space_group": "P-3m1", "property": "magnetic ground state among collinear orders", "method": {"name": "r²SCAN", "program": "dft", "known_error": "On compounds of Ce, Yb and the actinides in our tests, it told rightly whether a magnet has a net moment or is an antiferromagnet in 29 of 41, and gave moments to 30 of 43 that have no magnetic order."}, "notes": ["The moments are spins alone, and a site's is that within a sphere whose radius is about 0.4 of its atom's shortest bond.", "A label such as O2 counts that element's sites, in the structure's order.", "The values with spin–orbit coupling rest on a further run, with no atom moved and the spins started along c. All the others leave it out.", "A partly filled 5f shell has several states in r²SCAN, and a calculation can end in one that is up to 0.1 eV per atom above the lowest, with another gap and another ranking of the magnetic orders.", "The moments on neptunium are the spins alone, without the orbital moment, which opposes the spin and is usually as large or larger. The real moments on neptunium, and their order, may be quite different, or they may vanish.", "r²SCAN can give a metal moments that are too large, or that the real one lacks, and can choose the wrong order."], "caution": "Some of these results are doubtful; see the notes after them.", "structure": {"cell": {"a": 6.189, "c": 7.622}, "sites": [["Rb", "1a", 0, 0, 0], ["Rb", "2d", "1/3", "2/3", 0.3406], ["Sr", "1b", 0, 0, 0.5], ["Np", "2d", "1/3", "2/3", 0.843], ["O", "3e", 0.5, 0, 0], ["O", "6i", 0.184, 0.816, 0.6947]], "relaxed_in": "r²SCAN", "starting_structure": "a calculated one from the Alexandria database"}, "values": {"magnetic_order": "antiferromagnetic", "kind_of_order_is_decided_in_this_method": true, "net_moment_μB_per_formula_unit": 0.0, "site_moments_μB": {"Np": [0.53, -0.53], "O2": [0.03, -0.03]}, "with_spin_orbit": {"sizes_of_spin_moments_μB": {"Np": 0.47}}, "without_it_on_the_same_k_points": {"sizes_of_spin_moments_μB": {"Np": 0.53}}, "list_of_orders": [{"order": "the ground state's order (spins opposed in all of the Np–Np pairs at 4.30 Å and all at 6.33 Å)", "energy_meV_per_magnetic_atom": -5.3}, {"order": "spins opposed in all of the Np–Np pairs at 4.30 Å and none at 6.33 Å", "energy_meV_per_magnetic_atom": -5.1}, {"order": "spins opposed in 2/3 of the Np–Np pairs at 4.30 Å and 1/3 at 6.33 Å", "energy_meV_per_magnetic_atom": -3.5}, {"order": "spins opposed in 2/3 of the Np–Np pairs at 4.30 Å and 2/3 at 6.33 Å", "energy_meV_per_magnetic_atom": -3.4}, {"order": "parallel spins", "energy_meV_per_magnetic_atom": 0}]}, "ground_state": {"method": "r²SCAN", "program": "dft", "energy_above_hull_meV_per_atom": 51}, "notes_on_the_results": {"notes": ["By their coarse meshes of k-points, the list's energies can be several meV off.", "Spins are opposed in all of the Np–Np pairs at 4.30 Å and in none at 6.19 Å. The spins form alternating (001) layers, 2.4 to 5.2 Å apart. The pairs that O bridges at over 140° are Np–O–Np at 4.30 Å (180°), all opposed.", "This is the lowest state found from 13 collinear starts. The list's distances and energies, per Np, are from rougher runs with fewer k-points, on the structure relaxed from parallel spins. With the full k-points, and relaxed only where that promised a gain, this state lies 5.3 meV per Np below parallel spins. Relaxing this order promised next to no gain, so its structure is the one to which the parallel start relaxed. The list leaves out further states, from −1.7 up.", "The ground state's Fermi level lies less than 0.1 eV above a gap of about 0.8 eV, with 1 electron between them for every 15 atoms, and less than 0.1 eV below a gap of about 1.4 eV, with 1 hole between them for every 15 atoms. r²SCAN puts the filled 5f levels of neptunium too high and the empty ones too low, which can close a gap. Such salts are usually insulators, so the real crystal may well have a gap."]}}